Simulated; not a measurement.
{"material": "amorphous Zr₃₆Hf₂₆Al₂₃Y₁₅ oxide", "nominal_atomic_percent": {"Al": 8.19, "Hf": 9.25, "O": 64.41, "Y": 5.34, "Zr": 12.81}, "how_its_cells_were_made": "The learned potential PET-MAD-S 1.6 cooled 6 melts of about 101 atoms (starting temperature 4100 to 4500 K) at 90 to 99 K/ps, with its pressure corrected to DFT's, to 45% of their starting temperature, and then to 300 K in a few ps. VASP, in r²SCAN+rVV10 without spin, then relaxed each glass's atoms and volume at 0 K. Springs kept the hot anions from pairing. So fast a quench leaves more disorder than a real glass has, and the composition may really crystallise or unmix.", "cell": "Number 1 of 6. One cell's values scatter about the glass's.", "atoms_in_the_cell": {"Al": 8, "Hf": 9, "O": 65, "Y": 6, "Zr": 13}, "structure": {"method": "A learned potential's quench, last relaxed in r²SCAN+rVV10 by our DFT code.", "cubic_cell_side_angstrom": 10.814, "positions_angstrom": {"Al": [[4.08, 5.46, 4.14], [9.85, 3.76, 9.49], [0.81, 9.19, 1.42], [2.02, 1.38, 2.84], [6.54, 0.59, 2.86], [7.59, 2.61, 4.9], [10.48, 5.25, 6.8], [9.86, 7.56, 2.28]], "Hf": [[7.78, 7.68, 7.83], [5.85, 7.93, 2.72], [4.8, 7.72, 6.41], [0.26, 2.82, 4.64], [2.73, 6.75, 1.42], [1.52, 2.43, 7.82], [9.66, 0.56, 1.88], [1.28, 7.01, 4.38], [9.05, 4.31, 1.91]], "O": [[10.54, 5.07, 8.52], [2.57, 5.8, 3.27], [2.04, 10.37, 2.25], [6.14, 8.93, 7.25], [9.88, 4.83, 0.09], [0.74, 3.87, 6.41], [4.49, 3.8, 4.27], [3.8, 8.15, 2.42], [3.41, 3.03, 6.85], [8.72, 6.21, 2.24], [5.21, 1.09, 6.98], [8.02, 10.63, 6.04], [8.52, 7.95, 6.02], [2.07, 8.76, 4.76], [0.85, 6.4, 6.22], [6.16, 1.02, 9.45], [9.18, 2.37, 1.0], [6.18, 1.66, 4.22], [4.38, 9.78, 10.17], [0.29, 10.26, 8.05], [1.88, 2.16, 1.24], [7.71, 3.84, 3.58], [9.23, 2.19, 5.45], [0.19, 10.64, 0.45], [1.0, 7.58, 2.31], [0.18, 1.33, 3.18], [2.56, 3.81, 9.06], [2.19, 2.51, 4.24], [5.52, 3.99, 8.89], [1.99, 8.62, 0.13], [10.6, 9.96, 5.54], [4.32, 6.71, 8.18], [6.68, 3.23, 6.25], [5.62, 6.02, 3.39], [8.19, 3.37, 9.06], [8.12, 0.04, 0.42], [6.43, 6.35, 6.45], [4.04, 6.89, 10.71], [1.69, 6.91, 8.86], [8.81, 5.12, 6.41], [8.59, 0.6, 8.45], [3.97, 2.12, 10.57], [10.05, 9.4, 2.58], [1.56, 5.47, 0.38], [10.81, 2.38, 9.04], [7.1, 4.1, 0.79], [3.19, 8.87, 7.33], [5.03, 8.72, 4.61], [2.67, 0.97, 8.57], [6.34, 1.67, 1.49], [9.63, 7.73, 8.72], [7.61, 8.17, 3.55], [3.16, 0.16, 5.41], [7.32, 6.13, 8.99], [10.15, 7.99, 0.51], [10.09, 7.3, 4.11], [5.73, 9.99, 2.23], [8.22, 0.26, 3.29], [0.87, 1.3, 6.28], [10.45, 4.21, 3.38], [3.87, 1.04, 3.15], [4.16, 4.67, 1.22], [6.39, 7.85, 0.75], [3.56, 6.27, 5.59], [7.4, 9.21, 9.26]], "Y": [[2.59, 0.35, 10.76], [5.7, 3.53, 2.47], [5.85, 5.71, 10.5], [7.99, 6.18, 4.6], [2.64, 5.44, 7.45], [9.64, 9.76, 9.7]], "Zr": [[2.68, 3.7, 0.29], [4.49, 2.24, 8.59], [7.09, 4.54, 7.61], [3.27, 8.12, 9.32], [3.56, 9.84, 3.65], [1.7, 10.04, 6.47], [6.74, 10.8, 7.67], [6.27, 9.76, 0.08], [4.17, 2.0, 5.18], [7.46, 2.13, 10.66], [0.03, 6.55, 9.97], [9.77, 0.61, 6.83], [8.95, 9.34, 4.58]]}}, "density": {"method": "The volume that VASP's r²SCAN+rVV10 gave after the learned potential's quench.", "known_error": "It was 4% from the measured density (root mean square) in 45 oxide glasses and dense films.", "g_per_cm3": 6.02}, "thermal_conductivity": {"method": "Calculated by the harmonic theory of Allen and Feldman, in r²SCAN+rVV10 without spin, by our plane-wave PAW DFT code. That relaxed the cell's atoms again at its volume, to 0.003 eV/Å, and found its force constants by perturbation theory, at 500 eV and Γ. They were interpolated to 4×4×4 wavevectors, with the long-ranged forces of the Born charges. A mode's diffusivity sums its couplings to the others by the heat flux, and we gave that sum's delta function a Gaussian's standard deviation of 1.2 meV, which is four spacings of the lower half of the modes. The modes have Bose–Einstein statistics, and the structure is frozen at every temperature. Anharmonicity, the long free paths of sound waves, any electrons' heat and a film's interfaces are left out.", "known_error": "It usually reads low, and it failed its check on films. For about 55 bulk oxide glasses at room temperature, it gave a median 0.8 of the measured value, and 0.65 to 1.1 for eight in ten. About a quarter of those were measured as diffusivities, which we multiplied by our own heat capacities. For 19 oxide and nitride films the median was 0.8 too, but that range was 0.5 to 1.6, and it predicted the changes between one laboratory's films no better than assuming none. In–Zn and In–Ga–Zn oxides read 0.45 to 0.75, and no oxide of Hf or Zr could be checked. Other temperatures are nearly unchecked, and the cold values can be much lower still, as Si₃N₄'s was at 100 K.", "at_300_k_w_per_m_k": 0.889, "along_x_y_and_z_at_300_k_w_per_m_k": [0.867, 0.842, 0.957], "by_temperature_w_per_m_k": {"100 K": 0.418, "150 K": 0.594, "200 K": 0.726, "250 K": 0.821, "300 K": 0.889, "400 K": 0.975, "500 K": 1.02, "600 K": 1.05}}, "dielectric_response": {"method": "Perturbation theory in r²SCAN+rVV10 by our DFT code, on a shifted 2×2×2 mesh, with the ions' part from the harmonic modes at Γ. One soft mode can dominate that part in a cell.", "known_error": "These weren't themselves checked against measurements. In 356 oxide cells both constants were a median 2% above those of a method in VASP, whose static constant erred by about 25% against measured oxides. That one was 1.6 to 1.8 times too high for five of nine films with much La or Zr, and only 0.4 to 0.6 of the four highest measured constants, those of Nb₂O₅, SrTa₂O₆, LaLuO₃ and a bismuth borate.", "electronic_dielectric_constant": 4.07, "static_dielectric_constant": 18.9, "mean_born_charges_e": {"Al": 2.99, "Hf": 4.95, "O": -2.41, "Y": 3.87, "Zr": 4.98}}, "run_times": ["r²SCAN+rVV10 relaxation, perturbation theory with a field and Allen–Feldman sums in our DFT code (101 atoms): 587 s on 16 vCPUs (AMD EPYC)."]}